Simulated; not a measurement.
{"formula": "LaIrZn3", "space_group": "Cmcm", "property": "Bader charges", "method": {"name": "r²SCAN, with Bader's analysis of the density", "program": "our DFT code", "known_error": "In our tests on over 100 crystals, our DFT code's and VASP's mean charges of an element differed by 0.01 e in the median, and by about 0.3 e at most, in perchlorates, where our DFT code's match a calculation with all the electrons."}, "notes": ["Sites are numbered by element in the order of the structure's list, and are given only where an element's atoms differ by 0.05 e or more.", "A Bader charge is not an oxidation state: in a salt it's usually smaller, and in an alloy it also counts how the atoms share the space.", "Our own script averages the atoms' charges, and gives any maximum of the density on a bond between two like atoms of a non-metal or metalloid to those atoms.", "Electrons between the atoms, as in an electride, count as an atom's unless the density has a maximum there.", "The values leave out spin–orbit coupling."], "structure": {"cell": {"a": 6.165, "b": 11.087, "c": 5.561}, "sites": [["La", "4c", 0, 0.242, 0.25], ["Ir", "4c", 0, 0.8604, 0.25], ["Zn", "4c", 0, 0.6332, 0.25], ["Zn", "8e", 0.2456, 0, 0]], "relaxed_in": "r²SCAN", "starting_structure": "a calculated one from the Alexandria database"}, "values": {"mean_charges_e": {"La": 1.55, "Ir": -1.45, "Zn": -0.03}, "charges_of_unlike_sites_e": {"Zn1": -0.21, "Zn2": 0.06}, "mean_basin_volumes_Å3": {"La": 21.5, "Ir": 25.5, "Zn": 16.0}}, "ground_state": {"method": "r²SCAN", "program": "our DFT code", "energy_above_hull_meV_per_atom": 52, "magnetic_order": "none"}, "run_times": {"this_property": ["Our DFT code, r²SCAN single point with Bader charges (10 atoms, 504 k-points): 42 s on 4 vCPUs (AMD EPYC)."]}}